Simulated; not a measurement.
{"formula": "ScTi2N3", "space_group": "Immm", "property": "phonon-limited electrical resistivity", "method": {"name": "Harmonic phonons and their coupling to the electrons by linear response in r²SCAN, without spin–orbit coupling, and then the Boltzmann equation, whose result our own script scales to the converged plasma energy", "program": "dft", "known_error": "In our tests it gave 0.35 to 1.6 times the measured resistivities of 37 compounds, and typically 0.85 times."}, "notes": ["The mesh of phonons stands for a supercell 12 Å wide. The electrons' smearing of 0.4 eV, with which the phonons were calculated, can hide a weak charge-density wave. For the sums over the Fermi surface, the phonons and their coupling were interpolated onto a much denser mesh.", "The resistivity that is given without an axis is the inverse of the conductivity's mean over directions, the mean free path is a mean too, and the plasma energy a root mean square.", "In our tests on 20 superconductors, λ in r²SCAN was typically 1.5 times the value inferred from experiment."], "caution": "Some of these results are doubtful; see the notes after them.", "structure": {"cell": {"a": 3.044, "b": 4.321, "c": 9.139}, "sites": [["Sc", "2a", 0, 0, 0], ["Ti", "4i", 0, 0, 0.3344], ["N", "2d", 0.5, 0, 0.5], ["N", "4j", 0.5, 0, 0.1728]], "relaxed_in": "r²SCAN", "starting_structure": "a calculated one from the Alexandria database"}, "values": {"resistivity_300K_microohm_cm": 19, "resistivity_by_axis_300K_microohm_cm": {"a": 17, "b": 18, "c": 22}, "resistivity_rise_300K_percent_per_K": 0.45, "resistivity_77K_microohm_cm": 1.3, "resistivity_of_8nm_wire_along_best_of_three_axes_300K_microohm_cm": 25, "current_weighted_mean_free_path_300K_nm": 5.0, "drude_lifetime_300K_fs": 7.0, "electronic_thermal_conductivity_by_wiedemann_franz_300K_W_per_m_K": 39, "plasma_energy_eV": 6.1, "plasma_energy_by_axis_eV": {"a": 6.3, "b": 6.6, "c": 5.3}, "root_mean_square_fermi_speed_1e6_m_per_s": 0.65, "states_of_both_spins_at_fermi_level_per_eV_per_atom": 0.34, "electron_phonon_coupling_lambda": 0.55, "transport_electron_phonon_coupling": 0.73, "phonon_energy_below_which_half_of_the_transport_coupling_lies_meV": 32, "phonon_energy_below_which_half_of_the_resistivity_at_77K_lies_meV": 23}, "ground_state": {"method": "r²SCAN", "program": "dft", "energy_above_hull_meV_per_atom": 18, "magnetic_order": "none"}, "notes_on_the_results": {"notes": ["In μΩ cm, the resistivity is 1207 times the transport coupling, λ_tr, over the square of the plasma energy in eV, times 0.82 for how fully 300 K excites the phonons, and times 0.97 for the rest: the current favours the states that scatter least, and the bands change within kT of the Fermi level. The rise with temperature and the value at 77 K are by Ziman's formula, which at 77 K lay 10 to 80% above the full Boltzmann equation in our tests.", "The wire is a square one along b, the best of three directions at right angles, whose walls scatter every electron diffusely. Wires in other directions may differ: in our two tests on cubic metals, they gave up to 7% more in NiAl, and about twice as much in ReO₃.", "The mean free path isn't scaled to the converged plasma energy, and its convergence with the mesh for the Fermi surface wasn't checked. With an eighth of the points on the mesh for the Fermi surface, the resistivity comes out 2% lower, and changes by up to 2% along single directions, and the wire's differs by 2%. The full mesh's density of states is within 3% of the converged one. The phonons' own mesh wasn't refined. At q = (0, 0.5, 0.5) and q = (0.5, 0, 0.5) in the reciprocal axes of the cell that is given, where a distortion would double the primitive cell, the phonons are merely interpolated, so an instability there could be missed."]}, "run_times": {"this_property": ["r²SCAN single point, 2 runs (6 atoms): 4 s (144 k-points) and 11 s (1,536 k-points) on 4 vCPUs (Intel Xeon).", "r²SCAN relaxation (6 atoms, 576 k-points, 4 steps): 18 s on 4 vCPUs (AMD EPYC 7R13).", "r²SCAN DFPT electron–phonon coupling with its ground state, Boltzmann resistivity and Eliashberg equations (6 atoms, 864 k-points, 32-point q-mesh, 16,384-point fine k- and q-mesh): 49 min on 60 vCPUs (Intel Xeon).", "Together these used 49 vCPU-hours."]}}